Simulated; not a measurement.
{"formula": "Cu4SnP10", "space_group": "R3m", "property": "point defect", "of": {"defect": "O on P's site", "site": ["P", "9b", 0.1631, 0.8369, 0.832]}, "method": {"name": "r²SCAN supercell at one k-point, searched from several starting structures in PBEsol, corrected for its size, and set against HSE06's band edges", "program": "VASP 6.6.1, with our DFT code for the band edges and the permittivity, and pydefect 0.10.1 for the correction", "known_error": "Twenty donors' levels were 0.15 eV from measured ones on average, but the seven deeper than 0.1 eV were 0.4 off and the worst 1.4; formation energies were 0.5 eV off for Schottky and Frenkel pairs, nearly all in halides, and a like calculation of neutral oxygen vacancies was 0.8 eV off."}, "notes": ["O₂ is taken as no richer than at 1000 K and 1 bar, and all else is at 0 K.", "Only the nearest neighbours are listed, so longer bonds may be left out."], "values": {"host_band_gap_eV": 1.04, "stable_charges": [1, -1], "further_charges_may_be_stable": true, "transition_levels": [{"charges": "+1/-1", "above_valence_band_eV": 0.88, "below_conduction_band_eV": 0.17}], "formation_energy_with_fermi_level_at_valence_band_top_eV": {"+1": 1.5, "0": 2.38, "-1": 3.24}, "formation_energy_with_fermi_level_in_mid_gap_eV": 2.02, "growth_for_these_energies": {"favours_the_defect": "most", "chemical_potentials_from_elements_at_0_K_eV": {"O": -3.11, "P": -0.22}, "in_equilibrium_with": ["solid CuP₂ from the Materials Project", "solid Cu₂P from Alexandria", "solid Sn₂P₂O₇ from the Materials Project"]}, "capture_of_a_carrier": {"charge_before": -1, "captures": "hole", "zero_phonon_line_eV": 0.86, "relaxation_energy_eV": 0.22, "mean_phonon_energy_meV": 25, "huang_rhys_factor": 8.6, "classical_barrier_to_nonradiative_capture_eV": 0.47, "emission_peak_if_radiative_eV": 0.64, "emission_width_at_300_K_eV": 0.26}}, "structure": {"cell": {"a": 7.276, "c": 17.762}, "sites": [["Cu", "3a", 0, 0, 0], ["Cu", "9b", 0.1632, 0.8368, 0.2067], ["Sn", "3a", 0, 0, 0.4279], ["P", "3a", 0, 0, 0.873], ["P", "9b", 0.1631, 0.8369, 0.832], ["P", "9b", 0.1647, 0.8353, 0.7092], ["P", "9b", 0.1713, 0.8287, 0.3326]], "relaxed_in": "r²SCAN", "starting_structure": "a calculated one from the Materials Project"}, "ground_state": {"method": "r²SCAN", "program": "our DFT code", "energy_above_hull_meV_per_atom": 0, "magnetic_order": "none"}, "notes_on_the_results": {"notes": ["Charges from +1 to −1 were calculated, in a supercell of 60 atoms whose images lie 10.3 Å apart. There, at one mean-value k-point, away from Γ, VASP relaxed 14 defect structures with PBEsol, and then, with r²SCAN, the best at each charge that the defect held. A relaxation stops, often at its first step in the second functional, once it is predicted to gain under 4 meV more in the first or 8 meV in the second, and that gain is counted. One that runs out of steps may have up to 50 meV left. The size correction (after Kumagai and Oba) uses a static permittivity of 15.1 to 16.4 by axis. Of three sites it is on the one that is lowest at a charge of +1, by 0.11 and 0.88 eV in PBEsol. Its other charges were started only there, and on another site its levels may differ. Of the four sites that P has, only three were calculated.", "Aligned by the mean electrostatic potential, HSE06's valence-band top lies 0.39 eV below r²SCAN's, and its conduction-band bottom 0.05 eV above r²SCAN's, whose gap is 0.60 eV with the supercell's settings. These values leave out spin–orbit coupling, which hardly changes the ground state's gap. Unless it is said below, a deep level stays put while those edges move, so its depth changes by that edge's shift.", "The level (+1/−1) takes more than one electron at once, but there the charge 0 lies 0.02 eV higher, so near that a negative U isn't shown.", "At a charge of +1, it has 2 P at 1.70 Å, where P had 2 P at 2.18 Å and 2 Cu at 2.23 Å (of which 2 Cu are now 3.25 Å away), and lies 0.6 Å off the site, and 2 Cu atoms have moved 0.8 to 0.9 Å away from the defect's site. At a charge of −1, it has 1 P at 1.60 Å and 2 Cu at 2.08 Å, where P had 2 P at 2.18 Å and 2 Cu at 2.23 Å (of which 1 P is now 2.78 Å away), and lies 0.7 Å off the site.", "At a charge of −1 the defect can capture a hole from the valence-band top, which frees 0.86 eV. The atoms then move, by 2.4 amu^½ Å in mass-weighted distance, and give 0.22 eV to phonons, so the emission peaks at 0.64 eV. By the forces that set off that motion, the phonons' mean energy is 25 meV, and so the Huang–Rhys factor is 8.6. That makes the band 0.17 eV wide at half its height in the cold, and 0.26 eV at 300 K. The two states' parabolas cross 0.47 eV up, which is the classical barrier to capture without light. Any error in HSE06's gap passes into these energies. This capture is at the level (0/−1), 0.86 eV above the valence-band top and 0.19 eV below the conduction-band bottom. That isn't among the levels above, since the state at a charge of 0 misses being stable by 0.02 eV where it comes nearest. In that state, with one unpaired electron and 41% of the atoms' spin on one P, it has 1 P at 1.62 Å and 2 Cu at 2.10 Å, where P had 2 P at 2.18 Å and 2 Cu at 2.23 Å (of which 1 P is now 2.66 Å away), and lies 0.5 Å off the site. Stiff modes rule the phonons' mean energy, so the Huang–Rhys factor is a lower bound. In our tests in GaN, this method's emission peaks were 0.15 to 0.9 eV too low.", "The remaining notes are on the crystal's structure and ground state.", "At its size, the gap in r²SCAN is typically 20 to 40% too narrow, by our tests, and can be under half the real one."]}, "run_times": {"this_property": ["Our DFT code, r²SCAN single point (15 atoms, 50 k-points): 9 s on 4 vCPUs (Intel Xeon Platinum 8488C).", "Our DFT code, HSE06 single point with band energies (15 atoms, 4×4×4 k-mesh, bands at 2 k-points): 75 s on 16 vCPUs (AMD EPYC).", "Our DFT code, r²SCAN single point with band energies (15 atoms, 4×4×4 k-mesh, bands at 4 k-points): 8 s on 4 vCPUs (AMD EPYC).", "Our DFT code, r²SCAN DFPT Γ-point phonons, permittivity and Born charges with their ground state (15 atoms, 108 k-points, 6×6×6 k-mesh for the density and further k-points of its own for the field's response): 2.6 min on 16 vCPUs (AMD EPYC).", "pydefect, finite-size charge corrections, 14 runs: 2 to 3 s each on 4 vCPUs, summing to 33 s.", "Its runs, timed or not, include those on the perfect crystal, and any on an element, but not those behind its hull of competing phases."]}}